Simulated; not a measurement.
{"formula": "Cu5InGe", "space_group": "P4/mmm", "property": "electric field gradients and quadrupole couplings", "method": {"name": "r²SCAN", "program": "dft", "known_error": "In our tests on 74 crystals, 83 quadrupole couplings of various elements lay typically 10% from the measured ones, and within 25% four times in five, though small ones can be far off."}, "notes": ["Spin–orbit coupling is left out, which can move the gradients at and beside In. In our tests it moved some heavy elements' by next to nothing, and Bi's in Bi₂Se₃ by over half."], "caution": "Some of these results are doubtful; see the notes after them.", "structure": {"cell": {"a": 3.992, "c": 6.255}, "sites": [["Cu", "1a", 0, 0, 0], ["Cu", "4i", 0, 0.5, 0.2833], ["In", "1c", 0.5, 0.5, 0], ["Ge", "1b", 0, 0, 0.5]], "relaxed_in": "r²SCAN", "starting_structure": "a calculated one from the Alexandria database"}, "values": {"sites": null}, "ground_state": {"method": "r²SCAN", "program": "dft", "energy_above_hull_meV_per_atom": 92, "magnetic_order": "none"}, "notes_on_the_results": {"notes": ["The gradients are for atoms at rest. Vzz is the tensor's principal value of largest size, in 10²¹ V/m², and η its asymmetry. C_Q is the size of eQVzz/h, for ⁶³Cu, which has spin 3/2 and Q = −220 mb (Stone, IAEA, INDC(NDS)-0833, 2021). A site's number counts its element's sites in the structure's order. None is given as a value, since a gradient at Cu didn't settle.", "At Cu1, Vzz = −0.31 along c and η = 0, so ⁶³Cu has C_Q = 1.68 MHz and its NQR line at 0.838 MHz. A coarser mesh of k-points changes it by 7%.", "The gradient at Cu2 didn't settle, since its Vzz of about +0.25 changes by 0.06 on a coarser mesh of k-points.", "By Löwdin's projections, Cu1's d orbitals hold 9.77 electrons, and dxy + dx²−y² − (dxz + dyz)/2 − dz² is −0.01, with z along the axis of Vzz. These counts move charge from anions to cations, so they compare only between sites with like neighbours, and to about 0.03 electron. A positive imbalance makes Vzz more positive, but uneven p orbitals, which aren't counted, often outweigh it.", "Vzz at other sites: In −5.37, Ge +8.16.", "At another element's site that isn't called unsure, a coarser mesh of k-points may change the gradient by up to a quarter, or by 0.04 × 10²¹ V/m² where it is small."]}, "run_times": {"this_property": ["r²SCAN single point with electric field gradients (7 atoms, 4,046 k-points): 21 s on 16 vCPUs (Intel Xeon).", "r²SCAN single point with electric field gradients (7 atoms, 1,694 k-points): 25 s on 4 vCPUs (Intel Xeon).", "r²SCAN single point (7 atoms, 968 k-points): 34 s on 4 vCPUs (Intel Xeon).", "Together these used 9.5 vCPU-minutes."]}}